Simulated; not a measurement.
{"formula": "Sc2CCl2", "space_group": "P-3m1", "property": "orbital make-up of the electronic states", "method": {"name": "r²SCAN+rVV10, with Löwdin's projections of the states", "program": "our DFT code", "known_error": "In our tests on 61 crystals, our DFT code and VASP agreed within 0.05 eV on a centre and 1 point on a share nine times in ten, but another choice of orbitals often changes a share by 10 to 60% of itself, and typically moves a centre by 0.1 eV, or by 0.3 for an early metal's d and 0.7 for a metal's p."}, "notes": ["Our DFT code projects the states on free atoms' orbitals, made orthogonal by Löwdin's method, and our own script averages over energy, so counts and shares are approximate.", "A shell's centre is the mean energy of the middle 80% of its filled states, over all its element's atoms, and its marks are the means around their 10% and 90% points. Its count includes its share of the bonds, so a formally empty shell has one too.", "Energies are from the valence-band top, and states are counted down to −17 eV. A shell may have gaps between its marks, so its centre is a mean and needn't be a level. Weight in a distant band can pull a mark far out, and the centre too.", "The shares of the highest filled and the lowest empty state are means over any states that are degenerate with them. Those within 0.3 eV can differ, since a flatter band nearby can outweigh that state.", "The rest of the states lies in shells that aren't named, such as most elements' outer s, or in no orbital, as between the atoms. Most metals' empty p shells aren't projected on, so their neighbours' counts and shares take in part of that weight.", "The d shell of Sc is wide enough to take in part of the neighbours' states, so its weight in the filled states can be too high."], "caution": "The crystal's structure or ground state is in some doubt; see the notes after the results.", "structure": {"cell": {"a": 3.427, "c": 8.864}, "sites": [["Sc", "2d", "1/3", "2/3", 0.1385], ["C", "1a", 0, 0, 0], ["Cl", "2d", "1/3", "2/3", 0.6741]], "relaxed_in": "r²SCAN+rVV10", "starting_structure": "a calculated one from the Materials Project"}, "values": {"filled_shells": {"Sc 3d": {"electrons_per_atom": 1.7, "centre_eV": null, "lower_mark_eV": null, "upper_mark_eV": -0.4}, "C 2p": {"electrons_per_atom": 3.6, "centre_eV": -0.94, "lower_mark_eV": -2.3, "upper_mark_eV": -0.3}, "Cl 3p": {"electrons_per_atom": 5.4, "centre_eV": -3.79, "lower_mark_eV": -4.9, "upper_mark_eV": -2.6}}, "shares_within_0.3_eV_of_the_valence_band_top_percent": {"C 2p": 53, "Sc 3d": 36, "Cl 3p": 10, "the rest": 1}, "shares_within_0.3_eV_of_the_conduction_band_bottom_percent": {"Sc 3d": 92, "Cl 3p": 4, "C 2p": 1, "the rest": 3}, "shares_of_the_highest_filled_state_percent": {"C 2p": 50, "Sc 3d": 31, "Cl 3p": 17, "the rest": 1}, "shares_of_the_lowest_empty_state_percent": {"Sc 3d": 94, "Cl 3p": 3, "the rest": 3}}, "ground_state": {"method": "r²SCAN+rVV10", "program": "our DFT code", "energy_above_hull_meV_per_atom": 0, "magnetic_order": "none"}, "notes_on_the_results": {"notes": ["Part of Sc 3d lies far down, among the s bands, which pull its lower mark down to −8.7 eV, and can pull its centre too, which comes out at −2.39 eV, so neither is given as a value.", "The remaining notes are on the crystal's structure and ground state.", "At its size, the gap in r²SCAN+rVV10 is typically 20 to 40% too narrow, by our tests, and can be under half the real one."]}, "run_times": {"this_property": ["Our DFT code, r²SCAN+rVV10 single point with density of states (5 atoms, 243 k-points, 2,527-point k-mesh for the density of states): 4 s on 16 vCPUs (AMD EPYC)."]}}